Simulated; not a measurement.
{"formula": "Eu2H2IBr", "space_group": "P4mm", "property": "magnetic ordering temperature, exchange couplings and magnons", "method": {"name": "r²SCAN+U (U = 5.4 eV on Eu) linear response, with a classical Monte Carlo", "program": "The DFT code and UppASD 6.0.2", "known_error": "It gave 0.5 to 2.9 times the measured one, and came within a quarter for none."}, "notes": ["These values belong to the calculated collinear order, which may well not be the real one, and another order would have others.", "The spins are turned slightly, with all the electrons free to relax, and the energy is mapped on E = −Σ J e·e over pairs of unit vectors, so a positive J favours parallel spins.", "The model leaves out anisotropy, which can hold a collinear order against a small gain.", "The Curie–Weiss temperature is much rougher than an ordering temperature, and can have the wrong sign where couplings compete.", "A coupling's neighbours are the number of such pairs that an atom of its first site has, on average.", "With the same couplings, quantum spins S would have mean-field and Curie–Weiss temperatures (S + 1)/S times as large as these classical ones.", "The model leaves out the spins' dipolar energy, which matters where they order at a few kelvin.", "With a U the couplings and magnons may still be too strong. Classical spins order too low, which can hide that in the temperature.", "An element's sites are numbered as they come in the structure.", "The values leave out spin–orbit coupling.", "The remaining notes are on the crystal's structure and ground state.", "r²SCAN can make the volume of a compound of divalent Eu 5% too small.", "r²SCAN puts europium's filled 4f states too high, so the real gap may be much wider than r²SCAN's.", "With spin–orbit coupling a gap in r²SCAN+rVV10 is usually too narrow, so it needn't be nearer the real one than the gap without.", "r²SCAN+rVV10 can choose the wrong magnetic order, or give one to a crystal that really has none."], "caution": "Some of these results are doubtful; see the notes after them.", "values": {"curie_temperature_K": null, "mean_field_temperature_K": null, "curie_weiss_temperature_K": -5.9, "model_keeps_the_order": false, "magnon_bandwidth_meV": null, "mean_spins_with_what_they_induce_μB": {"Eu1": 7.0, "Eu2": 7.0}, "chief_couplings": [{"pair": "Eu1–Eu2", "distance_Å": 3.9, "neighbours": 4, "J_meV": 0.12}, {"pair": "Eu1–Eu2", "distance_Å": 5.94, "neighbours": 4, "J_meV": 0.11}, {"pair": "Eu1–Eu2", "distance_Å": 7.06, "neighbours": 8, "J_meV": -0.01}, {"pair": "Eu1–Eu1", "distance_Å": 4.16, "neighbours": 4, "J_meV": -0.41}, {"pair": "Eu1–Eu1", "distance_Å": 5.89, "neighbours": 4, "J_meV": -0.08}, {"pair": "Eu1–Eu1", "distance_Å": 7.73, "neighbours": 2, "J_meV": 0.12}, {"pair": "Eu2–Eu2", "distance_Å": 4.16, "neighbours": 4, "J_meV": -0.74}]}, "structure": {"cell": {"a": 4.161, "c": 7.729}, "sites": [["Eu", "1a", 0, 0, 0], ["Eu", "1b", 0.5, 0.5, 0.332], ["H", "2c", 0.5, 0, 0.1758], ["I", "1a", 0, 0, 0.536], ["Br", "1b", 0.5, 0.5, 0.8643]], "relaxed_in": "r²SCAN+rVV10", "starting_structure": "a calculated one, made by putting other elements into a structure from the Materials Project or the Crystallography Open Database and relaxing it with the learned potential PET-OMat"}, "ground_state": {"method": "r²SCAN+rVV10", "program": "dft", "energy_above_hull_meV_per_atom": 5, "magnetic_order": "ferromagnetic"}, "notes_on_the_results": {"notes": ["Europium's couplings are weak, so they can be sensitive to the PAW data, to the U, and to the orbitals on which that acts, which here are orthogonalised pseudo-atomic ones.", "In this calculation it is an insulator.", "All of one atom's couplings add up to: Eu1 −0.93, Eu2 −2.11 meV. The model fades them out between 7 and 14 Å, and each sum is of the faded ones, though the chief couplings are given whole.", "Cooled in UppASD, the model ends in another collinear order, 1.9 meV per spin below this order. In that state the Eu2–Eu2 pairs at 4.16 Å that are parallel in this order have a mean cosine of −1.00, and the Eu1–Eu1 pairs at 4.16 Å that are parallel in this order have a mean cosine of −1.00.", "In a classical Monte Carlo (UppASD) the cooled state orders at 6.1 K, against 11 K in mean field. Since that state isn't the collinear order that was calculated, neither of its temperatures is given as a value. Couplings from small turns may not hold so far from the calculated order, so they suggest only that turning some spins would lower it.", "The response is on a k-mesh of 128 points, with a smearing of 0.05 eV.", "The remaining notes are on the crystal's structure and ground state.", "The crystal's strongest bonds, judged by their lengths, formed layers before its relaxation, and now form a three-dimensional network."]}, "run_times": {"this_property": ["r²SCAN+U single point (6 atoms, 128 k-points, spin-polarised, light settings): 24 s on 4 vCPUs (Intel Xeon).", "r²SCAN+U single point with exchange couplings (6 atoms, 128 k-points, spin-polarised): 4.3 min on 4 vCPUs (Intel Xeon).", "UppASD, classical Heisenberg Monte Carlo temperature scan with the model's ground state (2 spins and 162 couplings per cell, supercells of some thousands of spins): 4.0 min on 2 vCPUs (AMD EPYC).", "Together these used 27 vCPU-minutes."]}}